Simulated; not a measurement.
{"formula": "Nb4AlC3", "space_group": "P6_3/mmc", "property": "Seebeck coefficient against doping and temperature", "of": {"carriers": "holes"}, "method": {"name": "Boltzmann equation at a constant relaxation time, on r²SCAN's bands with spin–orbit coupling", "program": "The DFT code and BoltzTraP2 26.3.1", "known_error": "In our tests on six undoped semimetals at 300 K, it had the wrong sign in four, and missed the measured coefficients by 9 to 177 μV/K. In later tests with the DFT code on ScAs and WSi₂, whose bands overlap by over 1 eV, it had the right signs, and missed their small coefficients by up to 7 μV/K. Our only test on a doped crystal whose bands overlap by over 0.1 eV in r²SCAN was Cu₃SbSe₄, which is really a semiconductor, and there it missed measured coefficients by up to 340 μV/K. Our checks add no k-points between the lines that a note describes, so a value can occasionally be off by several times what they show, above all where many bands cross near an edge, as in a supercell."}, "notes": ["Each mass is that of one parabolic band with as many holes and the same conductivity or Seebeck coefficient. Those are of the holes alone, and count the undoped crystal's own among them. The Seebeck mass is null where no such band was found.", "The values without an axis are for grains of all orientations side by side.", "While one sign of carrier conducts, the coefficient depends on how the relaxation time changes with energy, and not on its length. The second set of values has scattering in proportion to the density of states, which in doped crystals missed measurements by more, nearly always falling short, and sometimes had the wrong sign. Among undoped semimetals it had the measured sign in CoSi, NbP, NbAs, TaAs and ScAs, but on r²SCAN's bands not in Fe₂VAl.", "Doping only moves the Fermi level in the static crystal's bands, which is crude at 10²¹ per cm³. Phonon drag and polarons are left out, and whether the crystal can be so doped or so heated isn't calculated."], "caution": "Some of these results are doubtful; see the notes after them.", "values": {"net_doping_per_cm3": [1e+18, 1e+19, 1e+20, 1e+21], "seebeck_coefficient_microvolt_per_K": {"300 K": [-14, -14, -14, -15], "600 K": [-27, -27, -27, -27], "900 K": [-38, -38, -38, -38]}, "seebeck_coefficient_with_scattering_by_density_of_states_microvolt_per_K": {"300 K": [1, 1, 1, -4], "600 K": [-4, -4, -4, -9], "900 K": [-7, -7, -8, -9]}, "seebeck_coefficient_by_axis_microvolt_per_K": {"a": {"300 K": [-13, -13, -13, -14], "600 K": [-25, -25, -25, -25], "900 K": [-35, -35, -35, -35]}, "c": {"300 K": [-22, -22, -22, -23], "600 K": [-39, -39, -39, -39], "900 K": [-54, -54, -54, -55]}}, "conductivity_over_relaxation_time_1e18_per_ohm_m_s": {"300 K": [190, 190, 190, 170], "600 K": [190, 190, 190, 170], "900 K": [190, 190, 190, 170]}, "conductivity_over_relaxation_time_by_axis_1e18_per_ohm_m_s": {"a": {"300 K": [240, 240, 240, 220], "600 K": [240, 240, 240, 220], "900 K": [240, 240, 240, 220]}, "c": {"300 K": [85, 85, 84, 73], "600 K": [85, 85, 84, 75], "900 K": [86, 86, 85, 76]}}, "undoped_seebeck_coefficient_microvolt_per_K": {"300 K": -14, "600 K": -27, "900 K": -38}, "undoped_seebeck_coefficient_with_scattering_by_density_of_states_microvolt_per_K": {"300 K": 1, "600 K": -4, "900 K": -7}, "undoped_seebeck_coefficient_by_axis_microvolt_per_K": {"a": {"300 K": -13, "600 K": -25, "900 K": -35}, "c": {"300 K": -22, "600 K": -39, "900 K": -53}}, "undoped_conductivity_over_relaxation_time_1e18_per_ohm_m_s": {"300 K": 190, "600 K": 190, "900 K": 190}, "undoped_conductivity_over_relaxation_time_by_axis_1e18_per_ohm_m_s": {"a": {"300 K": 240, "600 K": 240, "900 K": 240}, "c": {"300 K": 85, "600 K": 85, "900 K": 86}}, "undoped_carriers_of_each_sign_per_cm3": {"300 K": 6e+21, "600 K": 6e+21, "900 K": 6e+21}, "fermi_level_below_the_valence_band_top_eV": {"300 K": [0.91, 0.91, 0.92, 0.96], "600 K": [0.92, 0.92, 0.92, 0.96], "900 K": [0.92, 0.92, 0.93, 0.97]}, "conductivity_mass_in_electron_masses": {"300 K": [2.8, 2.8, 2.8, 3.2], "600 K": [2.8, 2.8, 2.8, 3.1], "900 K": [2.7, 2.7, 2.8, 3.0]}, "seebeck_mass_in_electron_masses": {"300 K": [null, null, null, null], "600 K": [null, null, null, null], "900 K": [null, null, null, null]}, "overlap_of_these_bands_eV": 1.57}, "structure": {"cell": {"a": 3.142, "c": 24.278}, "sites": [["Nb", "4e", 0, 0, 0.157], ["Nb", "4f", "1/3", "2/3", 0.0551], ["Al", "2c", "1/3", "2/3", 0.25], ["C", "2a", 0, 0, 0], ["C", "4f", "1/3", "2/3", 0.6083]], "relaxed_in": "r²SCAN", "starting_structure": "a calculated one from the Materials Project"}, "ground_state": {"method": "r²SCAN", "program": "dft", "energy_above_hull_meV_per_atom": 10, "magnetic_order": "none"}, "notes_on_the_results": {"notes": ["The undoped crystal's own electrons and holes change the coefficient by 10 μV/K or more up to 10²¹ per cm³ at 300 K, up to 10²¹ at 600 K and up to 10²¹ at 900 K, and the second set's often at heavier doping and lower temperature too. Those values, of which some even have their sign reversed, hang on the overlap, and on giving electrons and holes the same relaxation time. r²SCAN can close a real gap. HSE06 gives these bands no gap.", "The bands have an overlap of 1.57 eV, against an overlap of 1.52 eV without spin–orbit coupling. A narrow gap or an overlap can change much with the method, and these results with it.", "The sums count the calculated bands' states within 1.2 eV of the band edges, with BoltzTraP2's limit on the Fermi function's argument (fd._FD_XMAX) set to 60. For the second set, our script finds the mean squared velocity at each energy in bins of 0.005 meV, on up to eight randomly shifted k-meshes.", "BoltzTraP2 interpolated the bands from 2,331 k-points that symmetry leaves distinct, and misses further points in and around the overlap by about 3 meV. The crystal's lattice planes lie up to 24.3 Å apart, so each k-point near a band edge was put on a line of 16 across the zone, at right angles to those planes. As a check, the sums were repeated with lines of half as many, and with a Fourier series that is smoother from one line to the next, and on a coarser mesh of the interpolated bands, each time with other random shifts. That changes the given tables of Seebeck coefficients and conductivities by 5% or less, with a coefficient's size taken as at least 86 μV/K and at most 500.", "If the real crystal has a gap, even HSE06 may leave it too narrow or closed, since the structure was relaxed without one, which can move the bonds that set it.", "The undoped values hang on the overlap, and the coefficient above all on the assumption that electrons and holes have the same relaxation time. At 300 K the two sets disagree even in its sign, so the bands alone don't settle it.", "No doping that was calculated gives the coefficient the carriers' own sign, so they have no power factor."]}, "run_times": {"this_property": ["r²SCAN+SOC single point with band energies, 13 runs (16 atoms, 338 k-points): from 26 s (bands at 38 k-points) to 6.2 min (bands at 236 k-points) on 16 vCPUs, summing to 27 min.", "BoltzTraP2, band interpolation and Boltzmann transport, 4 runs (16 atoms, 24 bands): from 3.7 min to 4.1 min (both of those: 2,331 irreducible k-points) on 4 vCPUs (AMD EPYC), summing to 15 min.", "Together these used 8.3 vCPU-hours."]}}